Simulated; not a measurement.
{"series": "ZnO with 24 X on cation sites, in a cell of 48 formula units, stress-free", "what_changes": "the element X", "about": "These values are gathered from the members' own records, and the series may have further members that aren't given here. A pair of members is compared in the methods that have both. The methods disagree on it if two put it in opposite orders, each by more than any stated margin, and it's otherwise too close to tell if one is within that margin. Signs are counted likewise. A percentage is null where the mean size is within the margin. Agreement between methods doesn't show that they're right.", "quantities": [{"quantity": "the rock salt phase's energy over the wurtzite phase's, in meV per formula unit", "methods_and_checks": ["DFT, from structures that the learned potential PET-MAD proposed. Each semilocal functional has its own relaxations, and any other method is a single point on those of r²SCAN+rVV10. Rock salt's cations are always quasi-random. The nearest checks against measurements follow, for r²SCAN+rVV10. The dopant's share past which rock salt is lower than wurtzite, against where it first appears in films: 33% off on 4 values (mark 25%). This missed our marks. It's 49% against 35 to 40% in AlScN, 37% against 58% in ZnMgO, and 19% against 30% in AlCrN."], "members": [{"member": "Mg", "r²SCAN+rVV10": -54.2, "r²SCAN": -7.3, "PBEsol": -4.0, "LDA": -33.4, "HSE06": 40.6}, {"member": "Be", "note": "No value, as the rock salt phase distorted past our own limit of 0.40 Å rms."}, {"member": "Ca", "r²SCAN+rVV10": -65.6, "r²SCAN": -21.4, "PBEsol": -11.3, "LDA": -41.5, "HSE06": 28.2}, {"member": "Sr", "note": "No value, as the wurtzite phase stayed polar, but distorted past our own limit of 0.40 Å rms."}, {"member": "Cd", "note": "Its own record lists a doubt. In the rock salt phase the DFT code warned of no_initial_moments.", "r²SCAN+rVV10": 28.4, "r²SCAN": 85.3, "PBEsol": 106.1, "LDA": 91.4, "HSE06": 164.3}], "agreement": {"margin": 2.0, "all methods": {"on_each_member's_sign": {"agree": 1, "disagree": 2}, "on_each_pair's_order": {"agree": 3, "disagree": 0}}, "r²SCAN against r²SCAN+rVV10": {"on_each_member's_sign": {"agree": 3, "disagree": 0}, "on_each_pair's_order": {"agree": 3, "disagree": 0}, "mean_difference": 49.3, "mean_absolute_difference_as_percent_of_the_mean_size": 99.9, "mean_absolute_difference_in_changes_between_members_as_percent_of_their_mean_size": 13.5}, "PBEsol against r²SCAN+rVV10": {"on_each_member's_sign": {"agree": 3, "disagree": 0}, "on_each_pair's_order": {"agree": 3, "disagree": 0}, "mean_difference": 60.7, "mean_absolute_difference_as_percent_of_the_mean_size": 122.9, "mean_absolute_difference_in_changes_between_members_as_percent_of_their_mean_size": 29.3}, "LDA against r²SCAN+rVV10": {"on_each_member's_sign": {"agree": 3, "disagree": 0}, "on_each_pair's_order": {"agree": 3, "disagree": 0}, "mean_difference": 36.0, "mean_absolute_difference_as_percent_of_the_mean_size": 72.8, "mean_absolute_difference_in_changes_between_members_as_percent_of_their_mean_size": 44.9}, "HSE06 against r²SCAN+rVV10": {"on_each_member's_sign": {"agree": 1, "disagree": 2}, "on_each_pair's_order": {"agree": 3, "disagree": 0}, "mean_difference": 108.0, "mean_absolute_difference_as_percent_of_the_mean_size": 219.0, "mean_absolute_difference_in_changes_between_members_as_percent_of_their_mean_size": 44.8}}}, {"quantity": "the wurtzite phase's gap, in eV", "methods_and_checks": ["DFT, from structures that the learned potential PET-MAD proposed. Each semilocal functional has its own relaxations, and any other method is a single point on those of r²SCAN+rVV10. The gap counts a defect's level. The nearest checks against measurements follow. The HSE06 gap, against AlScN, AlBN, AlYN and ZnMgO films: 12% off on 13 values (mark 10%); the changes are 39% off; 7 of 8 go the right way. This missed our marks."], "members": [{"member": "Mg", "r²SCAN+rVV10": 2.44, "r²SCAN": 2.48, "PBEsol": 1.86, "LDA": 1.98, "HSE06": 3.71}, {"member": "Be", "r²SCAN+rVV10": 3.03, "r²SCAN": 3.06, "PBEsol": 2.45, "LDA": 2.61, "HSE06": 4.37}, {"member": "Ca", "r²SCAN+rVV10": 2.38, "r²SCAN": 2.42, "PBEsol": 1.93, "LDA": 2.02, "HSE06": 3.56}, {"member": "Sr", "note": "No value, as the wurtzite phase stayed polar, but distorted past our own limit of 0.40 Å rms."}, {"member": "Cd", "r²SCAN+rVV10": 0.45, "r²SCAN": 0.5, "PBEsol": 0.04, "LDA": 0.05, "HSE06": 1.6}], "agreement": {"margin": 0.03, "all methods": {"on_each_member's_sign": {"agree": 4, "disagree": 0}, "on_each_pair's_order": {"agree": 5, "disagree": 1}}, "r²SCAN against r²SCAN+rVV10": {"on_each_member's_sign": {"agree": 4, "disagree": 0}, "on_each_pair's_order": {"agree": 6, "disagree": 0}, "mean_difference": 0.04, "mean_absolute_difference_as_percent_of_the_mean_size": 1.9, "mean_absolute_difference_in_changes_between_members_as_percent_of_their_mean_size": 0.8}, "PBEsol against r²SCAN+rVV10": {"on_each_member's_sign": {"agree": 4, "disagree": 0}, "on_each_pair's_order": {"agree": 5, "disagree": 1}, "mean_difference": -0.505, "mean_absolute_difference_as_percent_of_the_mean_size": 24.3, "mean_absolute_difference_in_changes_between_members_as_percent_of_their_mean_size": 8.2}, "LDA against r²SCAN+rVV10": {"on_each_member's_sign": {"agree": 4, "disagree": 0}, "on_each_pair's_order": {"agree": 5, "disagree": 1}, "mean_difference": -0.41, "mean_absolute_difference_as_percent_of_the_mean_size": 19.8, "mean_absolute_difference_in_changes_between_members_as_percent_of_their_mean_size": 4.1}, "HSE06 against r²SCAN+rVV10": {"on_each_member's_sign": {"agree": 4, "disagree": 0}, "on_each_pair's_order": {"agree": 6, "disagree": 0}, "mean_difference": 1.24, "mean_absolute_difference_as_percent_of_the_mean_size": 59.5, "mean_absolute_difference_in_changes_between_members_as_percent_of_their_mean_size": 8.5}}}, {"quantity": "the barrier to uniform reversal by the layered hexagonal structure, in meV per formula unit", "methods_and_checks": ["DFT, from structures that the learned potential PET-MAD proposed. Each semilocal functional has its own relaxations, and any other method is a single point on those of r²SCAN+rVV10. A barrier is its top over the starting state, so it leaves out the larger climb from any lower structure on the way. Barriers have no measured values. The nearest checks against measurements follow, for r²SCAN+rVV10. The steepest slope of a uniform reversal's energy against its polarisation, in stress-free cells, against alloy films' coercive fields: 4.0 times as large on 9 values (mark 50%). This missed our marks. In clamped AlScN it's 6 times. Films switch by nuclei and moving walls. That slope's relative changes, against those of coercive fields: the changes are 39% off; 12 of 14 go the right way. This met our marks."], "members": [{"member": "Mg", "r²SCAN+rVV10": 31.0, "r²SCAN": 37.6, "PBEsol": 35.4, "LDA": 31.7, "HSE06": 45.4}, {"member": "Be", "r²SCAN+rVV10": 223.7, "r²SCAN": 215.0, "PBEsol": 220.2, "LDA": 240.0, "HSE06": 208.9}, {"member": "Ca", "note": "Its own record lists a doubt. In r²SCAN, the reversed state of the route by the layered hexagonal structure had 1 of its 24 columns turn back. In PBEsol, the reversed state of the route by the layered hexagonal structure had 1 of its 24 columns turn back.", "r²SCAN+rVV10": 20.2, "LDA": 19.8, "HSE06": 30.9}, {"member": "Sr", "note": "No value, as the wurtzite phase stayed polar, but distorted past our own limit of 0.40 Å rms."}, {"member": "Cd", "r²SCAN+rVV10": 56.1, "r²SCAN": 68.1, "PBEsol": 72.9, "LDA": 71.5, "HSE06": 86.8}], "agreement": {"margin": 2.0, "all methods": {"on_each_member's_sign": {"agree": 4, "disagree": 0}, "on_each_pair's_order": {"agree": 6, "disagree": 0}}, "LDA against r²SCAN+rVV10": {"on_each_member's_sign": {"agree": 4, "disagree": 0}, "on_each_pair's_order": {"agree": 6, "disagree": 0}, "mean_difference": 8.0, "mean_absolute_difference_as_percent_of_the_mean_size": 9.9, "mean_absolute_difference_in_changes_between_members_as_percent_of_their_mean_size": 10.2}, "HSE06 against r²SCAN+rVV10": {"on_each_member's_sign": {"agree": 4, "disagree": 0}, "on_each_pair's_order": {"agree": 6, "disagree": 0}, "mean_difference": 10.3, "mean_absolute_difference_as_percent_of_the_mean_size": 21.3, "mean_absolute_difference_in_changes_between_members_as_percent_of_their_mean_size": 22.1}, "r²SCAN against r²SCAN+rVV10": {"on_each_member's_sign": {"agree": 3, "disagree": 0}, "on_each_pair's_order": {"agree": 3, "disagree": 0}, "mean_difference": 3.3, "mean_absolute_difference_as_percent_of_the_mean_size": 8.8, "mean_absolute_difference_in_changes_between_members_as_percent_of_their_mean_size": 10.7}, "PBEsol against r²SCAN+rVV10": {"on_each_member's_sign": {"agree": 3, "disagree": 0}, "on_each_pair's_order": {"agree": 3, "disagree": 0}, "mean_difference": 5.9, "mean_absolute_difference_as_percent_of_the_mean_size": 7.9, "mean_absolute_difference_in_changes_between_members_as_percent_of_their_mean_size": 10.5}}}, {"quantity": "the barrier on the lowest free path found, in meV per formula unit", "methods_and_checks": ["DFT, from structures that the learned potential PET-MAD proposed. Each semilocal functional has its own relaxations, and any other method is a single point on those of r²SCAN+rVV10. A barrier is its top over the starting state, so it leaves out the larger climb from any lower structure on the way. On a free path the rows of atoms needn't reverse in step, so its barrier depends on the cell's size. The main method is r²SCAN+rVV10. The other methods have only the saddle that is highest in the main one. Barriers have no measured values. The nearest checks against measurements follow, for r²SCAN+rVV10. The steepest slope of a uniform reversal's energy against its polarisation, in stress-free cells, against alloy films' coercive fields: 4.0 times as large on 9 values (mark 50%). This missed our marks. In clamped AlScN it's 6 times. Films switch by nuclei and moving walls. That slope's relative changes, against those of coercive fields: the changes are 39% off; 12 of 14 go the right way. This met our marks."], "members": [{"member": "Mg", "note": "Its rows are in step at its top.", "r²SCAN+rVV10": 31.0, "r²SCAN": 37.5, "PBEsol": 35.3, "LDA": 31.6, "HSE06": 45.2}, {"member": "Be", "note": "Its own record lists a doubt. On the free path HSE06 has only a point at the r²SCAN+rVV10 top, and is much lower there. Its own top may lie elsewhere on that path and be higher.", "r²SCAN+rVV10": 39.8, "r²SCAN": 33.9, "PBEsol": 37.4, "LDA": 45.1, "HSE06": 24.5}, {"member": "Ca", "r²SCAN+rVV10": 11.5, "r²SCAN": 13.0, "PBEsol": 12.9, "LDA": 12.1, "HSE06": 15.9}, {"member": "Sr", "note": "No value, as the wurtzite phase stayed polar, but distorted past our own limit of 0.40 Å rms."}, {"member": "Cd", "r²SCAN+rVV10": 51.0, "r²SCAN": 47.7, "PBEsol": 46.1, "LDA": 51.8, "HSE06": 46.7}], "agreement": {"margin": 2.0, "all methods": {"on_each_member's_sign": {"agree": 4, "disagree": 0}, "on_each_pair's_order": {"agree": 4, "disagree": 1, "too_close_to_tell": 1}}, "r²SCAN against r²SCAN+rVV10": {"on_each_member's_sign": {"agree": 4, "disagree": 0}, "on_each_pair's_order": {"agree": 5, "disagree": 1}, "mean_difference": -0.3, "mean_absolute_difference_as_percent_of_the_mean_size": 12.9, "mean_absolute_difference_in_changes_between_members_as_percent_of_their_mean_size": 33.0}, "PBEsol against r²SCAN+rVV10": {"on_each_member's_sign": {"agree": 4, "disagree": 0}, "on_each_pair's_order": {"agree": 6, "disagree": 0}, "mean_difference": -0.4, "mean_absolute_difference_as_percent_of_the_mean_size": 9.8, "mean_absolute_difference_in_changes_between_members_as_percent_of_their_mean_size": 24.7}, "LDA against r²SCAN+rVV10": {"on_each_member's_sign": {"agree": 4, "disagree": 0}, "on_each_pair's_order": {"agree": 6, "disagree": 0}, "mean_difference": 1.83, "mean_absolute_difference_as_percent_of_the_mean_size": 5.5, "mean_absolute_difference_in_changes_between_members_as_percent_of_their_mean_size": 11.2}, "HSE06 against r²SCAN+rVV10": {"on_each_member's_sign": {"agree": 4, "disagree": 0}, "on_each_pair's_order": {"agree": 4, "disagree": 1, "too_close_to_tell": 1}, "mean_difference": -0.25, "mean_absolute_difference_as_percent_of_the_mean_size": 28.7, "mean_absolute_difference_in_changes_between_members_as_percent_of_their_mean_size": 76.4}}}, {"quantity": "the polarisation that reverses by the layered hexagonal structure, in μC/cm²", "methods_and_checks": ["DFT, from structures that the learned potential PET-MAD proposed. Each semilocal functional has its own relaxations, and any other method is a single point on those of r²SCAN+rVV10. The nearest checks against measurements follow, for r²SCAN+rVV10. The polarisation, against the remanent one of AlScN, AlBN, AlYN, AlGdN, GaScN and ZnMgO films: 7% off on 15 values (mark 10%); the changes are 37% off; 6 of 6 go the right way. This met our marks."], "members": [{"member": "Mg", "r²SCAN+rVV10": 80.6, "r²SCAN": 80.6, "PBEsol": 80.6, "LDA": 82.7}, {"member": "Be", "r²SCAN+rVV10": 101.2, "r²SCAN": 100.6, "PBEsol": 101.3, "LDA": 104.0}, {"member": "Ca", "note": "Its own record lists a doubt. In r²SCAN, the reversed state of the route by the layered hexagonal structure had 1 of its 24 columns turn back. In PBEsol, the reversed state of the route by the layered hexagonal structure had 1 of its 24 columns turn back.", "r²SCAN+rVV10": 34.7, "LDA": 36.0}, {"member": "Sr", "note": "No value, as the wurtzite phase stayed polar, but distorted past our own limit of 0.40 Å rms."}, {"member": "Cd", "r²SCAN+rVV10": 72.5, "r²SCAN": 72.5}], "agreement": {"margin": 0.3, "all methods": {"on_each_member's_sign": {"agree": 4, "disagree": 0}, "on_each_pair's_order": {"agree": 5, "disagree": 0}}, "r²SCAN against r²SCAN+rVV10": {"on_each_member's_sign": {"agree": 3, "disagree": 0}, "on_each_pair's_order": {"agree": 3, "disagree": 0}, "mean_difference": -0.2, "mean_absolute_difference_as_percent_of_the_mean_size": 0.2, "mean_absolute_difference_in_changes_between_members_as_percent_of_their_mean_size": 2.1}, "LDA against r²SCAN+rVV10": {"on_each_member's_sign": {"agree": 3, "disagree": 0}, "on_each_pair's_order": {"agree": 3, "disagree": 0}, "mean_difference": 2.07, "mean_absolute_difference_as_percent_of_the_mean_size": 2.9, "mean_absolute_difference_in_changes_between_members_as_percent_of_their_mean_size": 2.3}, "PBEsol against r²SCAN+rVV10": {"on_each_member's_sign": {"agree": 2, "disagree": 0}, "on_each_pair's_order": {"agree": 1, "disagree": 0}, "mean_difference": 0.05, "mean_absolute_difference_as_percent_of_the_mean_size": 0.1, "mean_absolute_difference_in_changes_between_members_as_percent_of_their_mean_size": 0.5}}}]}